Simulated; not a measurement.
{"formula": "Au2In3Sn", "space_group": "R3m", "property": "Mössbauer parameters", "of": {"nucleus": "119Sn"}, "method": {"name": "r²SCAN", "program": "dft", "known_error": "In our tests its isomer shifts missed 27 measured ones by 0.12 mm/s on average, and its splittings were typically a quarter off, and too large for tin(II)."}, "notes": ["The parameters are for atoms at rest. Velocities are for the γ ray of 23.87 keV. The splitting has the sign of eQVzz, for the excited level's tabulated quadrupole moment Q of −132 mb (Stone, IAEA, INDC(NDS)-0833, 2021).", "The isomer shift is against CaSnO₃ or SnO₂, from the density at the nucleus by a straight line that is fitted to the measured shifts of 27 sites. How well it ranks similar crystals hasn't been tested.", "Spin–orbit coupling is left out, which can move the gradients at and beside Au, In and Sn. In our tests it moved some heavy elements' by next to nothing, and Bi's in Bi₂Se₃ by over half.", "The remaining notes are on the crystal's structure and ground state.", "r²SCAN puts grey tin, the reference for Sn, about 0.1 eV per atom too far below white tin, the metal (against the real difference in Mehl et al., arXiv:2010.07168). So a metal's formation energy can be about 0.1 eV too high for each Sn atom, as our fit to measured intermetallics also finds, with a wide scatter. That changes its energy above the hull only where elemental Sn is a competing phase."], "values": {"sites": {"Sn": {"isomer_shift_mm_per_s": 2.39, "quadrupole_splitting_mm_per_s": -0.06, "Vzz_1e21_V_per_m2": 0.7, "asymmetry": 0, "Vzz_axis": "along c (towards a neighbouring Au)"}}}, "structure": {"cell": {"a": 4.669, "c": 22.994}, "sites": [["Au", "3a", 0, 0, 0], ["Au", "3a", 0, 0, 0.5006], ["In", "3a", 0, 0, 0.1233], ["In", "3a", 0, 0, 0.3757], ["In", "3a", 0, 0, 0.6271], ["Sn", "3a", 0, 0, 0.8757]], "relaxed_in": "r²SCAN", "starting_structure": "a calculated one, made by putting other elements into a structure from the Materials Project or the Crystallography Open Database and relaxing it with the learned potential PET-OMat"}, "ground_state": {"method": "r²SCAN", "program": "dft", "energy_above_hull_meV_per_atom": 6, "magnetic_order": "none"}, "notes_on_the_results": {"notes": ["By Löwdin's projections, Sn's valence shell holds 1.54 s and 2.56 p electrons, of which the p orbital along the axis of Vzz holds 0.84 electrons, and the two across it 0.86 each on average. These counts move charge from anions to cations, so they compare only between sites with like neighbours, and to about 0.03 electron. In our tests an imbalance of under 0.2 electron followed the gradient poorly. In a few test crystals an s electron was worth about +3.6 mm/s of shift, and a p electron −0.4."]}, "run_times": {"this_property": ["r²SCAN single point with electric field gradients (6 atoms, 2,916 k-points): 21 s on 16 vCPUs (AMD EPYC).", "r²SCAN single point with electric field gradients (6 atoms, 1,372 k-points): 30 s on 4 vCPUs (AMD EPYC).", "r²SCAN single point (6 atoms, 784 k-points): 29 s on 4 vCPUs (AMD EPYC).", "Together these used 9.5 vCPU-minutes."]}}